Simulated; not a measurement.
{"formula": "BiAl2Se4", "space_group": "P4/nnc", "property": "point defect", "of": {"defect": "O on Se's site"}, "method": {"name": "HSE06 supercell at one k-point, with the atoms held where r²SCAN+rVV10 left them after a search in PBEsol, and corrected for its size", "program": "VASP 6.6.1, with our DFT code for the band gap and the permittivities, and pydefect 0.10.1 for the correction", "known_error": "This sort of defect wasn't checked systematically, but donors' levels deeper than 0.1 eV were 0.3 eV from measured ones on average, and anion vacancies' 0.5 eV; it binds localised holes less deeply than our study in r²SCAN, by up to 2 eV in the widest gaps."}, "notes": ["Charges from +2 to −2 were calculated, in a supercell of 56 atoms whose images lie 11.0 Å apart. There, at one mean-value k-point, away from Γ, VASP relaxed 15 defect structures with PBEsol, and then, with r²SCAN+rVV10, the best at each charge that the defect held. A relaxation stops, often at its first step in the second functional, once it is predicted to gain under 4 meV more in the first or 8 meV in the second, and that gain is counted. One that runs out of steps may have up to 50 meV left. The size correction (after Kumagai and Oba) uses a static permittivity of 8.7 to 17.3 by axis.", "An electron that might trap itself beside it wasn't sought.", "The remaining notes are on the crystal's structure and ground state.", "Without spin–orbit coupling, the gap in r²SCAN+rVV10 of a compound of Pb, Bi or Po can be far wider than the real one, as it is in PbTe and Bi₂Te₃.", "With spin–orbit coupling a gap in r²SCAN+rVV10 is usually too narrow, so it needn't be nearer the real one than the gap without."], "caution": "Some of these results are doubtful; see the notes after them.", "structure": {"origin_choice": 2, "cell": {"a": 7.793, "c": 12.445}, "sites": [["Bi", "4e", 0.25, 0.25, 0.1235], ["Al", "4c", 0.25, 0.75, 0.75], ["Al", "4d", 0.25, 0.75, 0], ["Se", "16k", 0.0785, 0.5893, 0.1253]], "relaxed_in": "r²SCAN+rVV10", "starting_structure": "a calculated one from the Materials Project"}, "values": {"stable_charges": null, "transition_levels": null}, "ground_state": {"method": "r²SCAN+rVV10", "program": "our DFT code", "energy_above_hull_meV_per_atom": 0, "magnetic_order": "none"}, "notes_on_the_results": {"notes": ["VASP then ran HSE06 on five of the defect's structures and on the perfect cell, with the atoms held. Those are the states that were stable in r²SCAN or might become so, and the hybrid hasn't tested any other charge. The valence-band top is the perfect cell's highest level, moved by r²SCAN's step from its k-point to the true top, and the gap of 3.0 eV is HSE06's by our DFT code. These values leave out spin–orbit coupling, which narrows the ground state's gap by 0.87 eV.", "Its levels in HSE06 aren't settled, since the study in r²SCAN, with self-interaction taken out, traps a hole on it, and the hybrid binds it less than that study does, and by under 0.6 eV if at all, on a structure from that study.", "Counting from the valence-band top, the study from r²SCAN+rVV10's energies, in the same gap, has (+1/0) at 0.33 eV; (0/−1) at 2.59 eV; (−1/−2) at 2.60 eV. That study's energy at a charge of +1 isn't plain r²SCAN's, whose self-interaction tends to spread a carrier. The trapped hole's energy is taken from its orbital, as calculated in the same structure without that carrier. Not all of that study's levels are settled.", "These further numbers aren't settled. By HSE06's own states, at +1, 0, −1 and −2, (+1/0) lies 0.29 eV above the valence-band top, and (0/−2) lies 0.39 eV below the conduction-band bottom.", "The remaining notes are on the crystal's structure and ground state.", "The ground state's band edges weren't searched for again with spin–orbit coupling, so its gap with that may be too wide."]}, "run_times": {"this_property": ["Our DFT code, r²SCAN single point (28 atoms, 18 k-points): 23 s on 4 vCPUs (AMD EPYC).", "Our DFT code, r²SCAN single point (28 atoms, 75 k-points): 14 s on 16 vCPUs (AMD EPYC).", "Our DFT code, r²SCAN single point with band energies, 6 runs (28 atoms, 18 k-points): from 11 s (bands at 8 k-points) to 19 s (bands at 30 k-points) on 16 vCPUs (AMD EPYC), summing to 1.7 min.", "Our DFT code, r²SCAN single point with band energies (28 atoms, 32 k-points, bands at 4 k-points): 33 s on 4 vCPUs (AMD EPYC).", "Our DFT code, HSE06 single point with band energies (28 atoms, 18 k-points, bands at 5 k-points): 3.6 min on 32 vCPUs (AMD EPYC).", "Our DFT code, r²SCAN DFPT Γ-point phonons, permittivity and Born charges with their ground state (28 atoms, 36 k-points, further k-points of its own for the field's response): 2.7 min on 16 vCPUs (AMD EPYC).", "pydefect, finite-size charge corrections, 47 runs: 2 to 6 s each on 4 vCPUs, summing to 2.9 min.", "Its runs, timed or not, include those on the perfect crystal, and the semilocal search for the defect's structures."]}}